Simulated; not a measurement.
{"formula": "IrIn5", "space_group": "Pmma", "property": "relaxed structure and formation energy", "method": {"name": "r²SCAN", "program": "dft", "known_error": "On alloys and other crystals with few anions or none in our tests, it missed measured formation enthalpies by 0.05 eV per atom and volumes by 1.5% on average. Its competing phases and elements may have used any of our builds. Put on one zero, their energies agreed within 0.13 meV per atom in nine of ten, but about one magnetic run in fifty ended in another state."}, "notes": ["A learned potential took the relaxation's first steps, and DFT finished it. No distortion of lower symmetry was looked for, except any that an order of spins or orbitals brings, so the crystal may be unstable against one.", "The values with spin–orbit coupling rest on a further run, with no atom moved. All the others leave it out.", "The hull is built from a list of measured and predicted phases of these elements, in the same method. Most of those were relaxed by a learned potential and then loosely by DFT, which in a few left the potential's cell as it was.", "In our tests the cohesive energies of 22 transition metals missed by 0.4 eV per atom on average, and a compound carries its elements' errors in proportion.", "The states at the Fermi level are averaged over about 0.1 eV.", "A label such as In1 counts that element's sites, in the structure's order.", "The formation energy is relative to fcc Ir and tetragonal In.", "Our list of phases has no other structure of this formula, so none was compared."], "values": {"formation_energy_eV_per_atom": -0.178, "energy_above_hull_meV_per_atom": 16, "cohesive_energy_eV_per_atom": 3.36, "band_gap_eV": 0.0, "states_at_fermi_level_per_eV_per_atom": 0.33, "unenhanced_sommerfeld_coefficient_mJ_per_K2_per_mol_of_atoms": 0.78, "density_g_per_cm3": 9.29, "volume_Å3_per_atom": 22.82, "magnetic_order": "none", "formation_energy_with_spin_orbit_eV_per_atom": -0.174, "band_gap_with_spin_orbit_eV": 0.0, "states_at_fermi_level_with_spin_orbit_per_eV_per_atom": 0.33, "dimensions_of_bonding": 3, "is_polar": false, "nearest_neighbours_Å": {"Ir–In": 2.66}, "neighbours": {"Ir": "9 In at 2.66 to 2.98 Å [tricapped trigonal prism]", "In1": "2 Ir at 2.66 Å (180° apart) and 8 In (4 at 3.12 and 4 at 3.17 Å)", "In2": "1 Ir at 2.74 Å and 10 In (2 at 3.26, 4 at 3.29 and 4 at 3.56 Å)", "In3": "2 Ir at 2.98 Å and 10 In at 3.12 to 3.42 Å [distorted cuboctahedron]", "In4": "2 Ir at 2.82 Å and 10 In at 2.95 to 3.56 Å"}, "lowest_mixture_of_other_formulas": [{"formula": "Ir2In9", "space_group": "P2_1/c", "share_of_atoms": 0.917, "formation_energy_eV_per_atom": -0.212, "structure_is_by_analogy": true}, {"formula": "In", "share_of_atoms": 0.083}], "energy_above_that_mixture_meV_per_atom": 16}, "structure": {"cell": {"a": 8.874, "b": 4.182, "c": 7.378}, "sites": [["Ir", "2e", 0.25, 0, 0.1987], ["In", "2a", 0, 0, 0], ["In", "2e", 0.25, 0, 0.5704], ["In", "2f", 0.25, 0.5, 0.9102], ["In", "4j", 0.06, 0.5, 0.3139]], "relaxed_in": "r²SCAN", "before_relaxation": {"source": "a calculated one from the Alexandria database", "space_group": "Pmma", "cell": {"a": 8.993, "b": 4.195, "c": 7.456}, "sites": [["Ir", "2e", 0.25, 0, 0.1982], ["In", "2a", 0, 0, 0], ["In", "2e", 0.25, 0, 0.5738], ["In", "2f", 0.25, 0.5, 0.9124], ["In", "4j", 0.0605, 0.5, 0.3157]]}}, "notes_on_the_results": {"notes": ["The relaxed crystal is itself among the listed phases, one from Alexandria.", "No lower state came from starting with parallel or opposed spins."]}, "run_times": {"relaxation_and_ground_state": ["The learned potential PET-MAD, first guess at the structure, which DFT may not use (12 atoms): 10 s on 4 vCPUs (Intel Xeon).", "r²SCAN single point, 6 runs (12 atoms): from 13 s (112 k-points, light settings) to 33 s (112 k-points, spin-polarised, light settings) on 4 vCPUs (AMD EPYC), summing to 2.1 min.", "r²SCAN single point, 5 runs: from 11 s (12 atoms, 320 k-points) to 19 s (24 atoms, 56 k-points, spin-polarised, light settings) on 16 vCPUs (AMD EPYC), summing to 76 s.", "r²SCAN relaxation, 2 runs (12 atoms): 17 s (144 k-points, 6 steps) and 19 s (320 k-points, 4 steps) on 16 vCPUs (AMD EPYC).", "r²SCAN single point with band energies (12 atoms, 168 k-points, bands at 177 k-points): 13 s on 16 vCPUs (AMD EPYC).", "r²SCAN single point with density of states (12 atoms, 72 k-points, 576-point k-mesh for the density of states): 9 s on 16 vCPUs (AMD EPYC).", "r²SCAN+SOC single point with density of states (12 atoms, 72 k-points, 576-point k-mesh for the density of states): 37 s on 16 vCPUs (AMD EPYC).", "Together these used 55 vCPU-minutes."]}}